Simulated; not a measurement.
{"formula": "CrSnF5", "space_group": "Immm", "property": "magnetocrystalline anisotropy and orbital moments", "method": {"name": "r²SCAN with spin–orbit coupling, in the projected form, by second variation", "program": "dft", "known_error": "On insulators with first-row d³ or high-spin d⁵ ions in our tests, it missed the measured anisotropy by up to 0.35 meV per magnetic atom. On eight of those in the DFT code, second variation missed by up to 0.13 meV, which was half of that crystal's measured value, and gave the wrong sign for one with a tiny anisotropy. r²SCAN has no unique form for spins that can tilt. On 60 random magnets with small cells, in the DFT code but with older PAW data and coarser k-meshes, the spin–orbit part in its multicollinear form, which we trust less, differed from the projected form's by a median of 21%, and had the other sign for 6. In the projected form, second variation came within 10% of self-consistent runs for 56 of the 58 of those that had both."}, "notes": ["Spin–orbit coupling is added to the collinear state by second variation. In r²SCAN the spin moments within atomic spheres are Cr ±2.38 μB. This calculation leaves out the U, so its moments and gap differ from the ground state's. Without spin–orbit coupling, and on a rough k-mesh, the gap is about 2.5 eV.", "The anisotropy is for 0 K, and includes the dipolar energy. We haven't tested the orbital moments against measurements.", "The remaining notes are on the crystal's structure and ground state.", "In our tests on five chlorides and bromides, the gap in r²SCAN with a U was up to 1.5 eV too narrow. We have tested no fluoride, whose gap may be several eV too narrow.", "r²SCAN+U can choose the wrong magnetic order, or give one to a crystal that really has none."], "structure": {"cell": {"a": 3.887, "b": 6.832, "c": 8.357}, "sites": [["Cr", "2a", 0, 0, 0], ["Sn", "2c", 0.5, 0.5, 0], ["F", "2b", 0, 0.5, 0.5], ["F", "4g", 0, 0.2818, 0], ["F", "4i", 0, 0, 0.2263]], "relaxed_in": "r²SCAN+U (U = 1 eV on Cr)", "starting_structure": "a calculated one from the Alexandria database"}, "values": {"anisotropy_constant_MJ_per_m3": 0.027, "anisotropy_energy_meV_per_magnetic_atom": 0.018, "easy_axis": "b", "hard_axis": "[1 0 −0.10]", "direction_is_clear_of_the_known_error": false, "orbital_moments_μB": {"spins along b": {"Cr": -0.027}, "spins along [0.44 0 1]": {"Cr": -0.028}}}, "ground_state": {"method": "r²SCAN+U", "program": "dft", "energy_above_hull_meV_per_atom": 75, "magnetic_order": "antiferromagnetic"}, "notes_on_the_results": {"notes": ["In the calculated order, spins are opposed in all of the Cr–Cr pairs at 3.89 Å. The real crystal's pattern can be another.", "The easiest direction comes out as b. Spins along [0.44 0 1] cost 0.0184 meV per magnetic atom more, and along [1 0 −0.10], the hardest, 0.0373. The barrier between the first two is K = 0.0265 MJ/m³. K is less than semilocal functionals usually miss by in an insulator, so which direction is easier isn't settled. The order has less symmetry than the crystal, and this is for the domain whose spins are reversed by the shortest step along [1 1 −1] and kept by that along [111].", "In meV per magnetic atom, the energy along [0.44 0 1] less that along b is made of +0.0197 from spin–orbit coupling in second variation and −0.0014 from the dipolar fields between the atoms (without a sample's shape). Half the change in each element's spin–orbit energy is Cr +0.0075, Sn +0.0095, F +0.0030. That splits what two elements cause together equally between them, and would add up to the first part if second order were exact.", "Orbital moments are means over a site's atoms, projected on orthogonalised (Löwdin) atomic orbitals, in second variation, and positive where parallel to the atom's spin.", "The dipolar part is summed over the spin density of the run without spin–orbit coupling. It leaves out each atom's field on itself, taking an atom to be all the points that lie nearest to it. With touching spheres as the atoms, it would be +0.0002 meV per magnetic atom, in place of −0.0014.", "In its projected form, r²SCAN sees the spin density only along the direction that is being tested, so a tilt of the spins away from that direction has no exchange field.", "The finest k-mesh has 384 points, with a smearing of 0.05 eV. The directions are compared by their free energies at that smearing. The PAW data and the cutoff, of 627 eV, are the defaults of the DFT code."]}, "run_times": {"this_property": ["r²SCAN single point (14 atoms, 48 k-points, spin-polarised): 21 s on 4 vCPUs (Intel Xeon).", "NumPy and SciPy, dipolar sum over the spin density: 12 s on 4 vCPUs (Intel Xeon).", "r²SCAN single point with force-theorem magnetic anisotropy, continued from the converged state (14 atoms, 48 k-points, 384-point k-mesh for the non-self-consistent bands, spin-polarised): 4.3 min on 4 vCPUs (Intel Xeon).", "Together these used 19 vCPU-minutes."]}}